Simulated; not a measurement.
{"formula": "GeSe", "space_group": "R3m", "property": "spontaneous polarisation and its reversal", "method": {"name": "r²SCAN, with a search for a non-polar structure from which the Berry phase could be followed, at 0 K", "program": "The DFT code, with our own scripts for that search", "known_error": "In our tests on eight crystals a second program repeated the reference's energy within about 4 meV per atom, but those references all had sound paths to their crystals, and lay less than 200 meV per atom above them."}, "notes": ["The reference was relaxed with its symmetry held, and is given with its own axes, origin and order of sites.", "References were sought only in the crystal's primitive cell. An antipolar order that needs a larger cell wasn't tried, and could lie far lower, even below the crystal."], "caution": "The crystal's structure or ground state is in some doubt; see the notes after the results.", "structure": {"cell": {"a": 3.914, "c": 10.776}, "sites": [["Ge", "3a", 0, 0, 0], ["Se", "3a", 0, 0, 0.4569]], "relaxed_in": "r²SCAN", "starting_structure": "a calculated one from the Alexandria database"}, "values": {"spontaneous_polarisation_μC_per_cm2": null, "switching_barrier_upper_bound_meV_per_atom": null, "polar_well_depth_upper_bound_meV_per_atom": 32.5, "ideal_switching_field_upper_bound_MV_per_cm": null, "reference_energy_above_the_crystal_meV_per_atom": 32.5, "reference_structure": {"space_group": "Fm-3m", "cell": {"a": 5.619}, "sites": [["Ge", "4a", 0, 0, 0], ["Se", "4b", 0.5, 0.5, 0.5]]}}, "ground_state": {"method": "r²SCAN", "program": "dft", "energy_above_hull_meV_per_atom": 68, "magnetic_order": "none"}, "notes_on_the_results": {"notes": ["No polarisation or barrier is given. The reference is a non-polar structure halfway to the reversed crystal, but it has no gap, or one under 0.15 eV, in r²SCAN (whose gaps are usually too narrow). Each atom is taken straight to a nearby place of its kind in the reversed copy, so routes on which a group turns far, and most on which layers slide, aren't tried.", "The remaining notes are on the crystal's structure and ground state.", "Another structure of this formula, one from Alexandria in space group R-3m, lies 64 meV per atom below the crystal.", "Another structure of this formula, a measured one (COD 1528768) in space group Pnma, lies 31 meV per atom below the crystal.", "In r²SCAN, a gap as narrow as this crystal's is often half the real one, or less."]}, "run_times": {"this_property": ["r²SCAN relaxation, 3 runs (2 atoms): from 7 s (432 k-points, 2 steps) to 17 s (17×17×17 k-mesh, 4 steps) on 4 vCPUs (Intel Xeon), summing to 32 s.", "r²SCAN single point (2 atoms, 1,024 k-points): 5 s on 4 vCPUs (Intel Xeon).", "r²SCAN single point with band energies, 3 runs (2 atoms, 8×8×8 k-mesh): from 5 s (bands at 109 k-points) to 7 s (bands at 516 k-points) on 4 vCPUs (Intel Xeon), summing to 17 s.", "Together these used 3.6 vCPU-minutes."]}}